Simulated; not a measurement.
{"series": "Selective deposition: a molecule's loss from a layer of Hhfac [hexafluoroacetylacetone (enol)] on each surface, by heat", "what_changes": "the surface", "about": "These values are gathered from the members' own records, and the series may have further members that aren't given here. A pair of members is compared in the methods that have both. The methods disagree on it if two put it in opposite orders, each by more than any stated margin, and it's otherwise too close to tell if one is within that margin. Signs are counted likewise. A percentage is null where the mean size is within the margin. Agreement between methods doesn't show that they're right.", "quantities": [{"quantity": "the energy of the fastest reaction's top, from the reactants, in eV", "methods_and_checks": ["Each member is the first loss from one small, full layer, of a molecule from its better-held half (or of the nearest pairs, for a disulfide). A molecule's going back as it came is left out of the losses by heat. Which sorts were searched depends on what lies near those molecules, such as a proton of the face's, so a difference between members may be their packings' doing. A lower path, or another reaction altogether, may exist. Plane-wave PAW DFT on slabs in the DFT code. Learned potentials proposed the structures, r²SCAN+rVV10 converged them, and any other method is a single point on those. Energies have no zero-point terms. The fastest of the searched reactions is taken for each member, by transition-state theory at 250 °C and 10 Pa, so its sort can change along the series. No rate can exceed the gas's collisions with a site. A star marks what is bound to the surface, and an amorphous face is one small patch, whose sites may not be typical. A product can fall back until its by-product leaves, or until a further step uses it up, which is assumed to take a second. An H atom that splits off an arriving molecule on a metal is assumed not to return. This method's transition states missed our check against measurements: r²SCAN+rVV10 put 18 of 19, mostly of small molecules on silicon and metals, lower against the gas than experiments do, and was off by 0.38 eV on average (76% of their mean size, or 3.7 decades in a rate at 250 °C), and rev-vdW-DF2 by 0.30 eV (59%). A second check judged r²SCAN+rVV10's mean errors by pass marks that we fixed beforehand. Its measurements are mostly of small molecules, and its desorptions mostly of weakly bound ones, near 200 K. The 55 free-energy barriers to desorption from metals were 22% off, mostly too high, which passes, but is no better than guessing one value for all (rev-vdW-DF2 was 30% off, mostly too low, and misses). Without Au and Ag r²SCAN+rVV10's error is 32%, which would miss. The 31 on bare oxides and graphite were 18% off, which passes (rev-vdW-DF2 was 29% off, and misses). The 20 prefactors of desorption were 1.5 decades off, mostly too high, which only just passes, but is no better than guessing one value for all. The 16 free-energy barriers to a first reaction on metals were 26% off, mostly too low, which misses (rev-vdW-DF2 was 26% off, mostly too low, and misses). The 14 free-energy barriers to a layer's decomposition on metals were 51% off, mostly too high, which misses, and is no better than guessing one value for all (rev-vdW-DF2 was 50% off, and misses). The worst was four times too high, in a perfect layer that left its fragments no free site, and 3 more layers gave no value. The 10 chances that a precursor reacts at a collision were 4.2 decades off, too high in 8, which misses, and is no better than guessing one value for all (rev-vdW-DF2 was 4.0 decades off, too high in 8, and misses). About half of those references are our estimates from the dose that saturates a face, whereas the calculation is for its best site. The 12 chances that H₂ or CH₄ reacts at a collision with a metal were 1.6 decades off, too high in 12, which passes (rev-vdW-DF2 was 1.0 decades off, too high in 10, and passes). The 43 full layers' densities were 27% off, which misses. On metals the outcome was right for 42 of 43 molecules that react on heating, and 18 of 27 that leave whole, which misses. Another 5 of its slowest cases hadn't ended. No rate was checked for a precursor of Mo, Ru or Hf, on a native oxide, or for any precursor on a layer. These are calculated steps on ideal slabs, and no forecast of whether or where a film grows, even where the methods agree. A rule that we built on such steps called 22 of 50 published cases of selective deposition rightly (44%), where always saying “no selectivity” gets 25."], "members": [{"member": "amorphous Al₂O₃ with 7.2 OH per nm²", "note": "C₅HF₆O₂* + H* → Hhfac. In r²SCAN+rVV10 its products lie 0.88 eV above that top, which can matter more to its rate. The layer is crowded, in that its weakest molecule gains 0.9 eV less than a lone one in r²SCAN+rVV10. Any one molecule's loss can relieve that, so a fast loss may only thin the layer.", "r²SCAN+rVV10": 1.18, "rev-vdW-DF2": 1.04, "optB88-vdW": 1.08, "HSE06-D3(BJ)": 1.16, "ωB97M-V": 1.19}, {"member": "amorphous Si₃N₄ with 4.3 NH₂ and 4.3 NH per nm²", "note": "C₅HF₆O₂* + H* → Hhfac. In r²SCAN+rVV10 its products lie 0.37 eV above that top, which can matter more to its rate.", "r²SCAN+rVV10": 3.82, "rev-vdW-DF2": 3.54, "optB88-vdW": 3.62, "HSE06-D3(BJ)": 3.85, "ωB97M-V": 3.95}]}, {"quantity": "the fastest reaction's effective free-energy barrier G at 250 °C, in eV, such that its rate for a site is (kT/h) exp(−G/kT)", "methods_and_checks": ["Each member is the first loss from one small, full layer, of a molecule from its better-held half (or of the nearest pairs, for a disulfide). A molecule's going back as it came is left out of the losses by heat. Which sorts were searched depends on what lies near those molecules, such as a proton of the face's, so a difference between members may be their packings' doing. A lower path, or another reaction altogether, may exist. Plane-wave PAW DFT on slabs in the DFT code. Learned potentials proposed the structures, r²SCAN+rVV10 converged them, and any other method is a single point on those. Energies have no zero-point terms. The fastest of the searched reactions is taken for each member, by transition-state theory at 250 °C and 10 Pa, so its sort can change along the series. No rate can exceed the gas's collisions with a site. A star marks what is bound to the surface, and an amorphous face is one small patch, whose sites may not be typical. A product can fall back until its by-product leaves, or until a further step uses it up, which is assumed to take a second. An H atom that splits off an arriving molecule on a metal is assumed not to return. This method's transition states missed our check against measurements: r²SCAN+rVV10 put 18 of 19, mostly of small molecules on silicon and metals, lower against the gas than experiments do, and was off by 0.38 eV on average (76% of their mean size, or 3.7 decades in a rate at 250 °C), and rev-vdW-DF2 by 0.30 eV (59%). A second check judged r²SCAN+rVV10's mean errors by pass marks that we fixed beforehand. Its measurements are mostly of small molecules, and its desorptions mostly of weakly bound ones, near 200 K. The 55 free-energy barriers to desorption from metals were 22% off, mostly too high, which passes, but is no better than guessing one value for all (rev-vdW-DF2 was 30% off, mostly too low, and misses). Without Au and Ag r²SCAN+rVV10's error is 32%, which would miss. The 31 on bare oxides and graphite were 18% off, which passes (rev-vdW-DF2 was 29% off, and misses). The 20 prefactors of desorption were 1.5 decades off, mostly too high, which only just passes, but is no better than guessing one value for all. The 16 free-energy barriers to a first reaction on metals were 26% off, mostly too low, which misses (rev-vdW-DF2 was 26% off, mostly too low, and misses). The 14 free-energy barriers to a layer's decomposition on metals were 51% off, mostly too high, which misses, and is no better than guessing one value for all (rev-vdW-DF2 was 50% off, and misses). The worst was four times too high, in a perfect layer that left its fragments no free site, and 3 more layers gave no value. The 10 chances that a precursor reacts at a collision were 4.2 decades off, too high in 8, which misses, and is no better than guessing one value for all (rev-vdW-DF2 was 4.0 decades off, too high in 8, and misses). About half of those references are our estimates from the dose that saturates a face, whereas the calculation is for its best site. The 12 chances that H₂ or CH₄ reacts at a collision with a metal were 1.6 decades off, too high in 12, which passes (rev-vdW-DF2 was 1.0 decades off, too high in 10, and passes). The 43 full layers' densities were 27% off, which misses. On metals the outcome was right for 42 of 43 molecules that react on heating, and 18 of 27 that leave whole, which misses. Another 5 of its slowest cases hadn't ended. No rate was checked for a precursor of Mo, Ru or Hf, on a native oxide, or for any precursor on a layer. These are calculated steps on ideal slabs, and no forecast of whether or where a film grows, even where the methods agree. A rule that we built on such steps called 22 of 50 published cases of selective deposition rightly (44%), where always saying “no selectivity” gets 25."], "members": [{"member": "amorphous Al₂O₃ with 7.2 OH per nm²", "note": "C₅HF₆O₂* + H* → Hhfac. In r²SCAN+rVV10 its products lie 0.88 eV above that top, which can matter more to its rate. In r²SCAN+rVV10 that rate is 10^0.2 s⁻¹. The layer is crowded, in that its weakest molecule gains 0.9 eV less than a lone one in r²SCAN+rVV10. Any one molecule's loss can relieve that, so a fast loss may only thin the layer.", "r²SCAN+rVV10": 1.34, "rev-vdW-DF2": 0.93, "optB88-vdW": 1.3, "HSE06-D3(BJ)": 1.04, "ωB97M-V": 1.33}, {"member": "amorphous Si₃N₄ with 4.3 NH₂ and 4.3 NH per nm²", "note": "C₅HF₆O₂* + H* → Hhfac. In r²SCAN+rVV10 its products lie 0.37 eV above that top, which can matter more to its rate. In r²SCAN+rVV10 that rate is 10^-23.1 s⁻¹.", "r²SCAN+rVV10": 3.76, "rev-vdW-DF2": 3.48, "optB88-vdW": 3.58, "HSE06-D3(BJ)": 3.79, "ωB97M-V": 3.89}]}]}